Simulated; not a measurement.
{"material": "amorphous Ba₀.₈Zr₀.₂O₁.₂ on monolayer WSe₂", "family": "amorphous insulators on monolayer channels", "design": {"channel": "WSe2", "host": "Ba", "guest": "Zr", "share": 0.2, "nitrogen": 0}, "what": "one cell of amorphous Ba₀.₈Zr₀.₂O₁.₂", "formula": "Ba32Zr8O48", "method": "Quenched from the melt with the learned potential PET-MAD, which also gave the vibrations, and relaxed with its cell in r²SCAN (our DFT code). The gap with vibrations is from one snapshot, so its difference from the gap at rest is noisy. A gap is at Γ. It passes over one filled level for every 20 anions, and up to as many empty ones that are spread over fewer than ten atoms. Our DFT code is version 0.2.0, and VASP is version 6.6.1, in our patched build r10. PET-MAD gives forces in two ways, as the gradient of its energy and by a quicker direct prediction, which needn't agree with it. This cell was quenched with the gradient, and the glasses in the method's own check against measurements with the direct forces. The optical permittivity is from r²SCAN in VASP.", "check_against_measurements": {"summary": "This method failed its check, against 20 barriers for holes by photoemission on MoS₂ and WS₂ of one or more layers. A change of insulator was 1.31 eV off (root mean square), where 0.5 was allowed and predicting no change gives 1.28. The values were 1.0 eV off, and the worst, one each of TiO₂ and ZnO, 2.5 eV. Three changes of channel on silica were 0.95 eV off, against 0.57. Six conduction edges by internal photoemission were from 0.4 eV too low to 1.4 eV too high. These figures are from before hydrogen was tethered to the anions in the melt. The channel's gap, which the barrier for electrons subtracts, is unchecked, as are the density, the permittivity and the bonds.", "properties": {}}, "caveats": ["By our own rule, a cell is partly crystallised if its cations' strongest Bragg peak is over half a perfect crystal's. Glassy ones have 0.15 to 0.4 of it, and some lie between.", "The hybrid's gaps of these glasses can miss those of real films by about 2 eV either way. Silica's is 9.9 eV against a measured 8.9 (Afanas'ev and Stesmans, 2000)."], "quench_ps": 14.1, "partly_crystallised": false, "density_g_cm3": 5.161, "optical_permittivity_zz": 3.568, "gap_ev": {"r2scan": 3.095, "hse06": 3.991, "dielectric_dependent_pbe0": 4.966, "dielectric_dependent_pbe0_with_vibrations": 4.81}, "cations": {"Ba": {"anions_around": 5.312, "median_bond_angstrom": 2.688}, "Zr": {"anions_around": 4.625, "median_bond_angstrom": 2.007}}, "largest_force_left_ev_angstrom": 0.119, "structure_from_learned_potential": {"lattice_angstrom": [[12.561, 0.0, 0.0], [0.0, 12.561, 0.0], [0.0, 0.0, 12.561]], "sites_fractional": [["Ba", 0.4, 0.5683, 0.5452], ["O", 0.5938, 0.018, 0.5344], ["Ba", 0.0957, 0.8287, 0.411], ["Ba", 0.0948, 0.9442, 0.8451], ["Zr", 0.8977, 0.3499, 0.4864], ["Ba", 0.7679, 0.8423, 0.8802], ["O", 0.6185, 0.7313, 0.8285], ["Zr", 0.6324, 0.1236, 0.8654], ["O", 0.9816, 0.4446, 0.8261], ["Ba", 0.1544, 0.5309, 0.3805], ["Ba", 0.5897, 0.2212, 0.5996], ["O", 0.401, 0.3968, 0.1305], ["Ba", 0.8144, 0.0155, 0.5796], ["O", 0.16, 0.1955, 0.1108], ["O", 0.2382, 0.3443, 0.9746], ["O", 0.3856, 0.4781, 0.3576], ["Ba", 0.1711, 0.535, 0.9062], ["O", 0.9279, 0.939, 0.7435], ["Ba", 0.8775, 0.0844, 0.0353], ["Ba", 0.3693, 0.0667, 0.7676], ["O", 0.1665, 0.4388, 0.1945], ["Ba", 0.0425, 0.0877, 0.2821], ["O", 0.9903, 0.5585, 0.038], ["O", 0.0209, 0.6607, 0.4997], ["O", 0.3899, 0.1823, 0.6068], ["Zr", 0.8914, 0.533, 0.9196], ["Zr", 0.4563, 0.3582, 0.2863], ["Ba", 0.5687, 0.8488, 0.676], ["Ba", 0.8248, 0.6717, 0.4455], ["Zr", 0.2541, 0.3264, 0.1373], ["O", 0.7858, 0.2414, 0.4638], ["Zr", 0.2549, 0.7717, 0.6672], ["Ba", 0.0568, 0.5206, 0.6439], ["O", 0.2349, 0.6776, 0.014], ["O", 0.0268, 0.145, 0.9053], ["Ba", 0.9327, 0.7579, 0.6762], ["Ba", 0.6517, 0.6282, 0.1975], ["O", 0.7441, 0.1481, 0.7556], ["Ba", 0.92, 0.2545, 0.7744], ["O", 0.396, 0.7257, 0.7136], ["O", 0.7824, 0.8893, 0.0704], ["O", 0.5211, 0.2287, 0.8349], ["O", 0.859, 0.662, 0.8381], ["O", 0.2722, 0.7499, 0.5115], ["O", 0.5694, 0.9807, 0.8476], ["O", 0.6738, 0.1431, 0.0159], ["O", 0.8232, 0.4753, 0.5438], ["Ba", 0.0716, 0.7321, 0.1168], ["Ba", 0.3573, 0.8116, 0.3265], ["O", 0.5305, 0.2641, 0.394], ["Ba", 0.2109, 0.2636, 0.585], ["O", 0.2554, 0.0614, 0.9458], ["O", 0.4726, 0.9677, 0.2701], ["O", 0.7583, 0.4581, 0.9551], ["Zr", 0.8507, 0.8905, 0.2256], ["Zr", 0.1744, 0.1951, 0.9329], ["O", 0.5383, 0.4459, 0.6308], ["O", 0.8275, 0.7374, 0.2547], ["Ba", 0.3076, 0.0455, 0.1562], ["O", 0.4872, 0.5091, 0.8972], ["O", 0.9904, 0.9381, 0.1541], ["Ba", 0.3438, 0.5963, 0.1605], ["O", 0.2331, 0.923, 0.7021], ["O", 0.8931, 0.1983, 0.1927], ["O", 0.7559, 0.8196, 0.5812], ["O", 0.3375, 0.2381, 0.2567], ["O", 0.4991, 0.7374, 0.1354], ["O", 0.9814, 0.4052, 0.3648], ["O", 0.9177, 0.9365, 0.3743], ["Ba", 0.6296, 0.8762, 0.3995], ["Ba", 0.5784, 0.3689, 0.018], ["O", 0.1375, 0.694, 0.7423], ["O", 0.2434, 0.4576, 0.6104], ["Ba", 0.7089, 0.1849, 0.2815], ["Ba", 0.3918, 0.3753, 0.7746], ["Ba", 0.5864, 0.9365, 0.104], ["Ba", 0.9655, 0.3831, 0.1687], ["Ba", 0.412, 0.0973, 0.4204], ["O", 0.1894, 0.6985, 0.2722], ["O", 0.22, 0.2225, 0.7817], ["O", 0.6011, 0.4083, 0.2306], ["O", 0.7208, 0.9814, 0.2584], ["Ba", 0.6517, 0.5452, 0.7773], ["O", 0.0009, 0.3011, 0.5949], ["O", 0.6142, 0.6503, 0.3932], ["Ba", 0.6359, 0.457, 0.4551], ["Ba", 0.4431, 0.7053, 0.9207], ["O", 0.2266, 0.9735, 0.3198]]}, "structure_after_r2scan": {"lattice_angstrom": [[12.761, 0.427, 0.308], [0.427, 11.388, 0.408], [0.308, 0.408, 13.084]], "sites_fractional": [["Ba", 0.3447, 0.5069, 0.5404], ["O", 0.6375, 0.0185, 0.57], ["Ba", 0.1355, 0.8318, 0.4341], ["Ba", 0.0903, 0.9227, 0.9156], ["Zr", 0.8921, 0.3278, 0.4816], ["Ba", 0.806, 0.8534, 0.9039], ["O", 0.7362, 0.6728, 0.8152], ["Zr", 0.6192, 0.1245, 0.8447], ["O", 0.8722, 0.4513, 0.7741], ["Ba", 0.1476, 0.4711, 0.3766], ["Ba", 0.5203, 0.2037, 0.584], ["O", 0.4059, 0.4138, 0.124], ["Ba", 0.8191, 0.0628, 0.6242], ["O", 0.1779, 0.2092, 0.1218], ["O", 0.2503, 0.365, 0.9727], ["O", 0.415, 0.5489, 0.3436], ["Ba", 0.1373, 0.5728, 0.9295], ["O", 0.9278, 0.9823, 0.781], ["Ba", 0.842, 0.1195, 0.0479], ["Ba", 0.3729, 0.0077, 0.7837], ["O", 0.1516, 0.4951, 0.156], ["Ba", 0.9864, 0.1157, 0.2967], ["O", 0.9771, 0.4619, 0.9656], ["O", 0.0527, 0.625, 0.5112], ["O", 0.3545, 0.1012, 0.6001], ["Zr", 0.8592, 0.5553, 0.8888], ["Zr", 0.4469, 0.3988, 0.2785], ["Ba", 0.6334, 0.8152, 0.6574], ["Ba", 0.8747, 0.6679, 0.4419], ["Zr", 0.2507, 0.3578, 0.1325], ["O", 0.8291, 0.186, 0.4377], ["Zr", 0.2962, 0.7461, 0.6888], ["Ba", 0.0714, 0.4717, 0.6664], ["O", 0.1861, 0.7519, 0.0264], ["O", 0.0258, 0.1463, 0.9655], ["Ba", 0.9868, 0.7937, 0.6874], ["Ba", 0.6704, 0.6341, 0.1642], ["O", 0.7246, 0.2087, 0.7585], ["Ba", 0.9345, 0.2331, 0.8035], ["O", 0.4293, 0.7826, 0.7483], ["O", 0.7311, 0.8301, 0.0864], ["O", 0.4831, 0.1906, 0.798], ["O", 0.9609, 0.6889, 0.8621], ["O", 0.3114, 0.7444, 0.5376], ["O", 0.6189, 0.9522, 0.8329], ["O", 0.641, 0.1517, 0.9902], ["O", 0.7904, 0.4598, 0.5152], ["Ba", 0.0709, 0.721, 0.1787], ["Ba", 0.4278, 0.7871, 0.37], ["O", 0.4968, 0.2757, 0.3846], ["Ba", 0.1675, 0.1662, 0.6239], ["O", 0.2509, 0.0607, 0.9446], ["O", 0.4207, 0.9839, 0.2615], ["O", 0.7556, 0.5243, 0.0129], ["Zr", 0.8419, 0.8587, 0.191], ["Zr", 0.166, 0.2103, 0.9513], ["O", 0.5191, 0.44, 0.6045], ["O", 0.8518, 0.6806, 0.2344], ["Ba", 0.2502, 0.9864, 0.1709], ["O", 0.5355, 0.4823, 0.8736], ["O", 0.9459, 0.9024, 0.081], ["Ba", 0.3388, 0.6573, 0.1327], ["O", 0.1879, 0.868, 0.7261], ["O", 0.847, 0.2506, 0.1792], ["O", 0.8324, 0.8364, 0.5714], ["O", 0.2953, 0.3292, 0.2852], ["O", 0.5042, 0.7505, 0.0946], ["O", 0.9781, 0.3792, 0.361], ["O", 0.9371, 0.8805, 0.3157], ["Ba", 0.717, 0.9226, 0.419], ["Ba", 0.6007, 0.3763, 0.0316], ["O", 0.249, 0.5847, 0.7317], ["O", 0.2025, 0.3677, 0.5449], ["Ba", 0.6912, 0.2145, 0.2963], ["Ba", 0.3815, 0.3959, 0.8124], ["Ba", 0.566, 0.962, 0.1145], ["Ba", 0.9231, 0.4417, 0.1514], ["Ba", 0.3349, 0.1292, 0.3936], ["O", 0.2294, 0.7701, 0.2744], ["O", 0.1487, 0.2618, 0.7991], ["O", 0.6008, 0.4205, 0.2321], ["O", 0.7421, 0.0038, 0.2245], ["Ba", 0.6782, 0.4497, 0.7217], ["O", 0.9701, 0.2663, 0.6021], ["O", 0.6195, 0.735, 0.4376], ["Ba", 0.6136, 0.5149, 0.4406], ["Ba", 0.5517, 0.6972, 0.9037], ["O", 0.163, 0.038, 0.3572]]}, "run_times": ["r²SCAN and HSE06 on the channel in our DFT code, 2 runs (3 to 12 atoms): 24 to 45 s each on 16 vCPUs (AMD EPYC, Intel Xeon).", "melt and quench of the film with PET-MAD, 16 runs (122 atoms): 1,256 to 3,727 s each on 4 vCPUs (AMD EPYC).", "relaxation of the sheet on the film with PET-MAD and D3, 16 runs (158 atoms): 261 to 761 s each on 4 vCPUs (AMD EPYC, Intel Xeon).", "r²SCAN+rVV10 relaxation of the stack in our DFT code, 16 runs (158 atoms): 106 to 368 s each on 16 vCPUs (AMD EPYC, Intel Xeon).", "melt, quench and vibrations of the glass with PET-MAD, on its energy's gradient, 6 runs (88 atoms): 2,381 to 2,729 s each on 4 vCPUs (AMD EPYC).", "r²SCAN relaxation of the glass in our DFT code, 6 runs (88 atoms): 186 to 476 s each on 16 vCPUs (AMD EPYC, Intel Xeon).", "levels of the glass in our DFT code, once with HSE06 and twice with dielectric-dependent PBE0, 6 runs (88 atoms): 244 to 349 s each on 16 vCPUs (AMD EPYC)."]}